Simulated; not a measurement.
{"series": "Guests put into the same voids of amorphous Ru₈₀P₂₀, in which only the guest changes", "guest": "Au", "host": "amorphous Ru₈₀P₂₀", "what": "One extra Au atom, put in turn into each cell's roomiest void and the roomiest that lies 4.5 Å or more from that, and the lowest way that was found out of the place in which it comes to rest. That can be the site of a host atom, which it has pushed away. These are single hops, often uphill or with neighbours moving too, and not a path across the film.", "method": "Plane-wave PAW DFT in our DFT code, in neutral cells at the host's own lattice, with a Gaussian smearing of 0.1 eV and no vibrational terms. r²SCAN relaxed the atoms to about 0.025 eV/Å, and ran climbing-image elastic bands to 0.06, at the one k-point (¼, ¼, ¼) and without the program's default test that a top has only one unstable direction. Its energies are single points with a search for lower electronic states, on a shifted 2×2×2 mesh, with a smooth cutoff centred on 510 eV, and are extrapolated to no smearing. PBEsol and RPBE have the same structures, scaled to the host's volume in that functional, with no relaxation or search of their own, so a very low barrier can come out negative. They start from r²SCAN's state, or for a foreign guest from V to Ni afresh, with a moment on it.", "search": "The learned potential PET-MAD-S 1.6 let the guest fall, up to six times, to any lower state that it found within 2 Å or behind a barrier under 0.3 eV. It then pulled it in up to 16 directions until it rested in a well 2 Å or more away, and relaxed up to six of those paths. r²SCAN ran up to four of the lowest. From r²SCAN's start, another learned potential then made bands to up to 32 points around the guest, and r²SCAN ran up to three of the lowest. Where r²SCAN met a lower start, both searches proposed again from there, for up to six rounds in all. r²SCAN's lowest band from the last start that moves the guest 1.8 Å or more is given, with any that ends in a well preferred.", "definitions": "The solution energy is the cell's with the guest, less the host's and that of an atom of the guest's element. Where the host relaxed to a lower state once the guest was taken out, that state is the reference (host_settled_by_eV). The barrier is the path's top over its start, and the top over the element is the sum of those two. Any settling of the glass along the path counts in its top and end. An element's reference is its crystal, relaxed in each functional: face-centred cubic Au. A rate is (kT/h) exp(−barrier/kT), with that prefactor assumed, for a guest that is already at the start. It ignores the hop back, and so is no rate of diffusion. Neighbours lie within 0.45 Å of the sum of the two covalent radii. Charges and volumes are Bader's, and are null where the program warned of unstable basins at or beside the guest, and for Be, whose charges proved erratic. Moments are Hirshfeld's, and in a host that is otherwise no magnet a small one on the cell alone may be an artefact. atoms_near lists those within 3.6 Å of the guest, by their x, y and z from it in Å. band is at the one k-point, and gives each image's distance of the guest from its start in Å, and its energy in eV. Of the other bands, an unfinished one was usually stopped as too high, so its top is no saddle, and one to no well ends under 0.05 eV below its top. band's_warnings are the program's own codes. estimated_change_at_a_relaxed_volume_eV comes from the pressures and the bulk modulus, and isn't included in any value.", "lab_check": "This missed its check. In 16 scored cases in Pd–Cu–Si and Fe–Ni–B glasses, the main method's mean barrier was on average 58% from the measured activation energy of diffusion (as tabulated by Faupel et al., Rev. Mod. Phys., 2003), and too low in all, where our mark was 25%. So these single hops' barriers and rates shouldn't be taken for those of long-range diffusion. Changes between guests in one glass were off by a mean of 0.84 eV, or 95% of their measured size, and 29 of the 45 over 0.3 eV had the right sign. No solution energy was checked.", "known_errors": "Sites differ, so in nitrides and carbides a case's mean solution energy has a standard error of about 0.24 eV (34% of its typical size), and its mean barrier one of 0.23 eV (18%). In other hosts those are 0.16 eV (26%) and 0.18 eV (16%). A missed path leaves a barrier too high, and a missed site leaves a solution energy too high and usually its barrier too low. A settling of the glass that no run exposed counts as binding, and leaves a solution energy too low. The later rounds of the search lowered the first round's top by over 0.1 eV in 161 of 791 voids. In 5% of hops the motion across the top is chiefly the host's, so the barrier of the guest's own step may differ. In 15 cases, a search twice as hard from another seed moved 90 solution energies by a mean of 0.24 eV (31% of their mean size): 22 down and 14 up by over 0.1 eV, and at worst by 2.0. It moved 88 barriers by a mean of 0.29 eV (22% of their mean size): 22 down and 24 up by over 0.1 eV, and at worst by 2.5. It moved those 15 cases' mean barriers by a mean of 0.16 eV (12% of their mean size). Going from the one k-point to the mesh moved 1309 barriers of voids and vacancies by a mean of 0.05 eV (5% of their mean size), and a 3×3×3 mesh then moved 16 voids' barriers by a mean of 0.02 eV (1% of their mean size). VASP's r²SCAN, on the same structures, differed from 23 barriers by a mean of 0.005 eV (0.5% of their mean size). The test of a top's order left 13 voids' barriers unchanged, 12 of them in metallic glasses. Three more, in trial cells of nitrides, gave no comparison, as the repeat found a lower start. No larger cell was tried.", "the_host": {"cells": "3 periodic cells with no surface, chosen from four or five for a low energy and no strong Bragg peak, though so small a cell can be partly ordered or demixed. Learned potentials quenched them from the melt (NEP89, under 1 GPa, at about 2 and 40 K/ps). The learned PET-MAD-S 1.6 annealed each briefly and kept whichever of 500 or more local disturbances, swaps of unlike atoms among them, lowered it, and r²SCAN relaxed it to about zero stress. Such a glass can still settle further, and a deposited film can be more porous, less pure or crystalline.", "atoms_in_a_cell": {"P": 20, "Ru": 80}, "in_r²SCAN_without_spin": {"density_g_cm3": 10.66, "one_cell's_rough_bulk_modulus_GPa": 290, "states_at_the_Fermi_level_per_eV_and_atom": 0.82, "mean_Bader_charges_e": {"P": -0.18, "Ru": 0.04}}}, "over_the_voids": {"solution_energy_eV": {"count": 6, "mean": {"r²SCAN": 1.83, "PBEsol": 1.65, "RPBE": 1.69}, "r²SCAN's_range": [1.11, 2.45], "r²SCAN's_standard_error": 0.22, "methods'_agreement_beyond_0.05_eV": {"on_each_member's_sign": {"agree": 6, "disagree": 0}, "on_each_pair's_order": {"agree": 14, "disagree": 0, "too_close_to_tell": 1}}}, "barrier_eV": {"count": 6, "mean": {"r²SCAN": 1.61, "PBEsol": 1.71, "RPBE": 1.5}, "r²SCAN's_range": [0.59, 2.39], "r²SCAN's_standard_error": 0.26, "methods'_agreement_beyond_0.05_eV": {"on_each_member's_sign": {"agree": 6, "disagree": 0}, "on_each_pair's_order": {"agree": 13, "disagree": 2}}}, "top_over_the_element_eV": {"count": 6, "mean": {"r²SCAN": 3.44, "PBEsol": 3.35, "RPBE": 3.19}, "r²SCAN's_range": [2.53, 4.84], "r²SCAN's_standard_error": 0.39, "methods'_agreement_beyond_0.05_eV": {"on_each_member's_sign": {"agree": 6, "disagree": 0}, "on_each_pair's_order": {"agree": 12, "disagree": 2, "too_close_to_tell": 1}}}}, "voids": [{"cell": 1, "took_the_site_of_a_host_atom": "Ru", "doubts": ["Some of these results are doubtful; see the notes after them."], "solution_energy_eV": {"r²SCAN": 1.77, "PBEsol": 1.68, "RPBE": 1.65}, "end_over_start_eV": {"PBEsol": 2.08, "RPBE": 1.66}, "log10_of_the_hop's_rate_per_s": {"100 °C": {"r²SCAN": -14.6, "PBEsol": -19.3, "RPBE": -12.6, "spread": 6.7}, "400 °C": {"r²SCAN": -2.1, "PBEsol": -4.7, "RPBE": -1.0, "spread": 3.7}}, "in_r²SCAN": {"start's_distance_from_the_void_Å": 1.8, "at_the_start": {"neighbours": {"P": {"count": 2, "shortest_Å": 2.5, "mean_Å": 2.56}, "Ru": {"count": 8, "shortest_Å": 2.69, "mean_Å": 2.81}}, "charge_e": -0.26, "volume_Å³": 17.0, "moment_μB": 0.0}, "host_atoms_displaced_over_1_Å_at_the_start": {"Ru": 2}, "rise_in_the_cell's_pressure_on_insertion_GPa": 4.35, "estimated_change_at_a_relaxed_volume_eV": {"solution_energy": -0.29, "barrier": -0.43}, "at_the_top": {"neighbours": {"P": {"count": 2, "shortest_Å": 2.39, "mean_Å": 2.58}, "Ru": {"count": 8, "shortest_Å": 2.63, "mean_Å": 2.85}}, "charge_e": -0.3, "volume_Å³": 17.9, "moment_μB": 0.0, "atoms_near": "P 0.90 2.18 -0.35; Ru -0.32 -2.06 -1.59; Ru -2.54 -1.08 0.04; Ru 1.71 -1.47 1.60; P -2.05 -0.01 -1.86; Ru 1.99 1.28 1.55; Ru -0.85 2.09 1.71; Ru -1.57 -0.51 2.39; Ru 2.08 -0.33 -2.08; P 0.55 -0.20 2.99; Ru -0.24 0.21 -3.10; Ru 3.33 -0.47 0.12; Ru -1.06 -3.15 0.77"}, "moving_most_across_the_top": "P, 2.8 Å from the guest", "at_the_end": {"neighbours": {"P": {"count": 1, "shortest_Å": 2.39, "mean_Å": 2.39}, "Ru": {"count": 8, "shortest_Å": 2.61, "mean_Å": 2.82}}, "charge_e": -0.35, "volume_Å³": 17.9, "moment_μB": 0.0}, "jump_Å": 2.69, "neighbours_left_behind": 7, "other_atoms_that_moved_over_1_Å": ["Ru 2.5", "P 2.1", "P 1.1"], "band": [[0.0, 0.0], [0.4, 0.22], [0.8, 0.73], [1.3, 1.32], [1.6, 1.32], [2.0, 1.14], [2.4, 1.66], [2.7, 1.94], [2.7, 2.15], [2.7, 1.94], [2.7, 1.81]], "other_bands'_tops_eV": ["2.27", "3.23 (unfinished)", "4.59 (unfinished)"], "moved_with_spin": false, "rise_in_the_cell's_pressure_from_start_to_top_GPa": 2.57}, "notes_on_the_results": {"doubts": ["The motion across the top is chiefly that of other atoms, so the barrier of the hopping atom's own step may differ."]}}, {"cell": 1, "solution_energy_eV": {"r²SCAN": 2.13, "PBEsol": 1.99, "RPBE": 2.03}, "end_over_start_eV": {"r²SCAN": 0.51, "PBEsol": 0.68, "RPBE": 0.4}, "log10_of_the_hop's_rate_per_s": {"100 °C": {"r²SCAN": 4.9, "PBEsol": 3.8, "RPBE": 5.9, "spread": 2.1}, "400 °C": {"r²SCAN": 8.7, "PBEsol": 8.1, "RPBE": 9.3, "spread": 1.2}}, "in_r²SCAN": {"start's_distance_from_the_void_Å": 0.6, "at_the_start": {"neighbours": {"P": {"count": 2, "shortest_Å": 2.36, "mean_Å": 2.46}, "Ru": {"count": 9, "shortest_Å": 2.55, "mean_Å": 2.72}}, "charge_e": -0.43, "volume_Å³": 15.5, "moment_μB": 0.0, "atoms_near": "P 0.91 1.86 1.13; P -0.04 -2.54 0.19; Ru 1.54 -1.34 -1.53; Ru -0.69 2.14 -1.27; Ru -0.98 -1.39 2.03; Ru -1.63 1.52 1.43; Ru 2.06 1.51 -0.89; Ru 1.82 -1.35 1.50; Ru -2.03 -1.70 -0.63; Ru -0.80 -0.24 -2.60; Ru -2.95 0.73 -1.06; P -3.22 -0.41 1.08; Ru 1.27 0.76 3.11"}, "host_atoms_displaced_over_1_Å_at_the_start": {"P": 1}, "rise_in_the_cell's_pressure_on_insertion_GPa": 4.04, "estimated_change_at_a_relaxed_volume_eV": {"solution_energy": -0.25, "barrier": -0.15}, "at_the_top": {"neighbours": {"P": {"count": 2, "shortest_Å": 2.36, "mean_Å": 2.43}, "Ru": {"count": 8, "shortest_Å": 2.64, "mean_Å": 2.76}}, "charge_e": -0.43, "volume_Å³": 16.9, "moment_μB": 0.0, "atoms_near": "P 1.64 1.47 0.85; P -0.16 -2.26 1.02; Ru -0.25 2.10 -1.58; Ru -1.47 1.88 1.17; Ru 1.69 -1.18 -1.69; Ru -1.73 -1.75 -1.08; Ru -2.42 -0.57 1.05; Ru 2.06 -1.24 1.22; Ru -0.48 -0.06 -2.96; Ru -2.59 0.78 -1.41; Ru 2.87 1.38 -1.29"}, "moving_most_across_the_top": "P, 4.4 Å from the guest", "at_the_end": {"neighbours": {"P": {"count": 2, "shortest_Å": 2.39, "mean_Å": 2.39}, "Ru": {"count": 10, "shortest_Å": 2.72, "mean_Å": 2.86}}, "charge_e": -0.34, "volume_Å³": 17.0, "moment_μB": 0.0}, "jump_Å": 2.4, "neighbours_left_behind": 6, "other_atoms_that_moved_over_1_Å": ["Ru 2.8", "P 2.4"], "band": [[0.0, 0.0], [0.1, 0.16], [0.3, 0.17], [0.0, 0.55], [0.3], [0.7, 0.75], [1.1, 0.45], [1.7, 0.68], [2.5, -0.05], [2.4, 0.28], [2.4, 0.51]], "band's_warnings": ["neb_end_point"], "other_bands'_tops_eV": ["0.92", "0.61 (to no well)", "1.25 (unfinished)", "1.43 (unfinished)", "1.70 (unfinished)"], "moved_with_spin": false, "rise_in_the_cell's_pressure_from_start_to_top_GPa": 1.12}}, {"cell": 2, "took_the_site_of_a_host_atom": "Ru", "solution_energy_eV": {"r²SCAN": 2.45, "PBEsol": 2.28, "RPBE": 2.21}, "barrier_eV": {"r²SCAN": 2.39, "PBEsol": 2.23, "RPBE": 2.19}, "top_over_the_element_eV": {"r²SCAN": 4.84, "PBEsol": 4.52, "RPBE": 4.39}, "end_over_start_eV": {"r²SCAN": 2.31, "PBEsol": 2.21, "RPBE": 2.12}, "log10_of_the_hop's_rate_per_s": {"100 °C": {"r²SCAN": -19.4, "PBEsol": -17.3, "RPBE": -16.6, "spread": 2.8}, "400 °C": {"r²SCAN": -4.8, "PBEsol": -3.6, "RPBE": -3.2, "spread": 1.6}}, "in_r²SCAN": {"start's_distance_from_the_void_Å": 3.0, "at_the_start": {"neighbours": {"P": {"count": 1, "shortest_Å": 2.5, "mean_Å": 2.5}, "Ru": {"count": 11, "shortest_Å": 2.66, "mean_Å": 2.86}}, "charge_e": -0.37, "volume_Å³": 17.4, "moment_μB": 0.0, "atoms_near": "P 1.94 -1.34 -0.82; Ru -1.09 -1.26 2.07; Ru 0.04 1.20 2.41; Ru -0.72 -0.03 -2.61; Ru -0.16 2.50 -1.06; Ru 1.60 -0.99 2.12; Ru -2.49 0.92 -1.06; Ru 1.93 0.65 -2.10; Ru 0.18 -2.47 -1.57; Ru -2.30 -1.62 -0.95; Ru -2.51 1.02 1.41; Ru 3.07 0.32 0.37; P -1.05 -2.97 0.61; P -0.43 3.05 1.15"}, "host_atoms_displaced_over_1_Å_at_the_start": {"P": 1, "Ru": 2}, "rise_in_the_cell's_pressure_on_insertion_GPa": 3.71, "estimated_change_at_a_relaxed_volume_eV": {"solution_energy": -0.2, "barrier": -0.12}, "at_the_top": {"neighbours": {"P": {"count": 2, "shortest_Å": 2.63, "mean_Å": 2.64}, "Ru": {"count": 6, "shortest_Å": 2.6, "mean_Å": 2.75}}, "charge_e": -0.27, "volume_Å³": 18.3, "moment_μB": 0.0}, "moving_most_across_the_top": "the guest", "at_the_end": {"neighbours": {"P": {"count": 1, "shortest_Å": 2.38, "mean_Å": 2.38}, "Ru": {"count": 7, "shortest_Å": 2.62, "mean_Å": 2.76}}, "charge_e": -0.35, "volume_Å³": 18.4, "moment_μB": 0.0}, "jump_Å": 2.2, "neighbours_left_behind": 8, "other_atoms_that_moved_over_1_Å": ["Ru 1.9", "Ru 1.5", "Ru 1.1"], "band": [[0.0, 0.0], [0.1, 0.28], [0.2, 1.16], [0.2, 0.89], [0.3, 0.78], [0.4, 1.03], [0.5, 1.39], [0.6, 1.93], [1.0, 2.18], [1.7, 2.46], [2.2, 2.4]], "other_bands'_tops_eV": ["1.48 (to no well)", "3.82 (unfinished)"], "moved_with_spin": false, "rise_in_the_cell's_pressure_from_start_to_top_GPa": 0.98}}, {"cell": 2, "took_the_site_of_a_host_atom": "Ru", "solution_energy_eV": {"r²SCAN": 2.28, "PBEsol": 1.96, "RPBE": 2.02}, "end_over_start_eV": {"r²SCAN": 1.57, "PBEsol": 1.76, "RPBE": 1.58}, "log10_of_the_hop's_rate_per_s": {"100 °C": {"r²SCAN": -12.0, "PBEsol": -13.1, "RPBE": -11.4, "spread": 1.7}, "400 °C": {"r²SCAN": -0.6, "PBEsol": -1.2, "RPBE": -0.3, "spread": 0.9}}, "in_r²SCAN": {"start's_distance_from_the_void_Å": 2.2, "at_the_start": {"neighbours": {"P": {"count": 3, "shortest_Å": 2.56, "mean_Å": 2.68}, "Ru": {"count": 11, "shortest_Å": 2.75, "mean_Å": 2.94}}, "charge_e": -0.29, "volume_Å³": 17.3, "moment_μB": 0.0}, "host_atoms_displaced_over_1_Å_at_the_start": {"P": 2, "Ru": 5}, "rise_in_the_cell's_pressure_on_insertion_GPa": 2.84, "estimated_change_at_a_relaxed_volume_eV": {"solution_energy": -0.11, "barrier": -0.13}, "at_the_top": {"neighbours": {"P": {"count": 1, "shortest_Å": 2.33, "mean_Å": 2.33}, "Ru": {"count": 8, "shortest_Å": 2.52, "mean_Å": 2.79}}, "charge_e": -0.37, "volume_Å³": 18.1, "moment_μB": 0.0}, "moving_most_across_the_top": "the guest", "at_the_end": {"neighbours": {"P": {"count": 1, "shortest_Å": 2.63, "mean_Å": 2.63}, "Ru": {"count": 9, "shortest_Å": 2.57, "mean_Å": 2.75}}, "charge_e": -0.38, "volume_Å³": 17.0, "moment_μB": 0.0}, "jump_Å": 2.73, "neighbours_left_behind": 9, "other_atoms_that_moved_over_1_Å": ["Ru 1.2", "Ru 1.1"], "band": [[0.0, 0.0], [0.2, -0.01], [0.4, 0.46], [0.4, 0.95], [0.6, 1.51], [1.9, 1.9], [2.7, 1.58]], "other_bands'_tops_eV": ["2.02", "1.60 (to no well)", "2.24 (unfinished)"], "moved_with_spin": false, "rise_in_the_cell's_pressure_from_start_to_top_GPa": 1.31}}, {"cell": 3, "solution_energy_eV": {"r²SCAN": 1.27, "PBEsol": 1.09, "RPBE": 1.25}, "barrier_eV": {"r²SCAN": 1.25, "PBEsol": 1.61, "RPBE": 1.18}, "top_over_the_element_eV": {"r²SCAN": 2.53, "PBEsol": 2.7, "RPBE": 2.43}, "end_over_start_eV": {"r²SCAN": 1.07, "PBEsol": 1.3, "RPBE": 0.94}, "log10_of_the_hop's_rate_per_s": {"100 °C": {"r²SCAN": -4.1, "PBEsol": -8.9, "RPBE": -3.1, "spread": 5.8}, "400 °C": {"r²SCAN": 3.8, "PBEsol": 1.1, "RPBE": 4.3, "spread": 3.2}}, "in_r²SCAN": {"start's_distance_from_the_void_Å": 0.5, "at_the_start": {"neighbours": {"P": {"count": 1, "shortest_Å": 2.48, "mean_Å": 2.48}, "Ru": {"count": 11, "shortest_Å": 2.65, "mean_Å": 2.84}}, "charge_e": -0.34, "volume_Å³": 16.5, "moment_μB": 0.0}, "host_atoms_displaced_over_1_Å_at_the_start": {"P": 2, "Ru": 1}, "rise_in_the_cell's_pressure_on_insertion_GPa": 2.94, "estimated_change_at_a_relaxed_volume_eV": {"solution_energy": -0.13, "barrier": -0.24}, "at_the_top": {"neighbours": {"P": {"count": 2, "shortest_Å": 2.54, "mean_Å": 2.55}, "Ru": {"count": 7, "shortest_Å": 2.62, "mean_Å": 2.78}}, "charge_e": -0.26, "volume_Å³": 17.9, "moment_μB": 0.0, "atoms_near": "P 0.37 1.40 -2.09; P 2.33 -0.55 0.89; Ru -2.42 0.37 0.95; Ru -1.61 -2.12 0.22; Ru 2.33 0.59 -1.26; Ru 1.25 -2.42 0.19; Ru -0.18 -1.36 2.46; Ru -1.68 1.86 -1.28; Ru 0.77 2.93 -0.37; P -1.47 2.58 0.95; Ru -2.93 -0.45 -1.41; Ru 2.44 1.91 1.21; Ru -0.91 -0.46 -3.20; Ru -1.46 0.85 3.10"}, "moving_most_across_the_top": "the guest", "at_the_end": {"neighbours": {"P": {"count": 3, "shortest_Å": 2.41, "mean_Å": 2.61}, "Ru": {"count": 9, "shortest_Å": 2.71, "mean_Å": 2.86}}, "charge_e": -0.26, "volume_Å³": 16.9, "moment_μB": 0.0}, "jump_Å": 2.74, "neighbours_left_behind": 8, "other_atoms_that_moved_over_1_Å": ["Ru 2.8", "Ru 1.1", "P 1.0"], "band": [[0.0, 0.0], [0.2, 0.21], [0.0, 0.64], [0.1, 0.82], [0.2, 0.47], [0.3, 0.66], [0.6, 0.91], [1.2, 0.93], [2.1, 1.22], [2.8, 1.17], [2.7, 1.06]], "other_bands'_tops_eV": ["1.61", "1.97", "1.95 (to no well)", "2.25 (unfinished)", "2.92 (unfinished)"], "moved_with_spin": false, "rise_in_the_cell's_pressure_from_start_to_top_GPa": 2.08}}, {"cell": 3, "took_the_site_of_a_host_atom": "P", "solution_energy_eV": {"r²SCAN": 1.11, "PBEsol": 0.87, "RPBE": 1.0}, "barrier_eV": {"r²SCAN": 1.53, "PBEsol": 1.43, "RPBE": 1.41}, "top_over_the_element_eV": {"r²SCAN": 2.64, "PBEsol": 2.3, "RPBE": 2.41}, "end_over_start_eV": {"r²SCAN": 1.04, "PBEsol": 1.1, "RPBE": 0.97}, "log10_of_the_hop's_rate_per_s": {"100 °C": {"r²SCAN": -7.8, "PBEsol": -6.4, "RPBE": -6.1, "spread": 1.7}, "400 °C": {"r²SCAN": 1.7, "PBEsol": 2.4, "RPBE": 2.6, "spread": 0.9}}, "in_r²SCAN": {"start's_distance_from_the_void_Å": 2.3, "at_the_start": {"neighbours": {"Ru": {"count": 9, "shortest_Å": 2.6, "mean_Å": 2.77}}, "charge_e": -0.41, "volume_Å³": 18.8, "moment_μB": 0.0, "atoms_near": "Ru -0.16 -2.50 -0.69; Ru 0.36 2.54 -0.62; Ru 0.21 -1.96 1.82; Ru 0.54 -0.84 -2.50; Ru -1.01 0.11 2.53; Ru -1.80 1.91 0.77; Ru 2.49 1.28 0.57; Ru -2.07 -0.30 -2.01; Ru 0.40 2.21 2.15; P -1.36 2.05 -2.07; Ru 2.52 0.93 -2.24; P 3.54 -0.54 -0.15"}, "host_atoms_displaced_over_1_Å_at_the_start": {"P": 1, "Ru": 2}, "rise_in_the_cell's_pressure_on_insertion_GPa": 3.37, "estimated_change_at_a_relaxed_volume_eV": {"solution_energy": -0.17, "barrier": -0.01}, "at_the_top": {"neighbours": {"P": {"count": 2, "shortest_Å": 2.49, "mean_Å": 2.65}, "Ru": {"count": 9, "shortest_Å": 2.56, "mean_Å": 2.81}}, "charge_e": -0.35, "volume_Å³": 17.2, "moment_μB": 0.0, "atoms_near": "P -1.30 -0.48 -2.07; Ru 2.11 1.43 -0.19; Ru -0.84 -2.15 1.27; Ru -1.50 0.14 2.23; Ru -2.71 -0.01 -0.06; P 2.27 -1.06 -1.28; Ru 1.96 -1.93 0.93; Ru -0.22 2.58 1.39; Ru 0.19 2.39 -1.70; Ru 0.94 0.07 -2.80; Ru 0.41 -2.75 -1.14; P -2.00 2.36 -0.02; P 3.04 -0.15 1.87; Ru -2.29 -2.54 -1.04"}, "moving_most_across_the_top": "the guest", "at_the_end": {"neighbours": {"P": {"count": 2, "shortest_Å": 2.44, "mean_Å": 2.45}, "Ru": {"count": 9, "shortest_Å": 2.62, "mean_Å": 2.84}}, "charge_e": -0.41, "volume_Å³": 17.3, "moment_μB": 0.0}, "jump_Å": 2.64, "neighbours_left_behind": 6, "other_atoms_that_moved_over_1_Å": ["Ru 3.2", "Ru 2.6"], "band": [[0.0, 0.0], [0.4, 0.04], [0.9, 0.53], [0.9, 0.38], [1.0, 0.31], [1.0, 1.52], [0.9, 0.95], [1.2, 0.98], [2.1, 1.61], [2.6, 1.22], [2.6, 1.01]], "other_bands'_tops_eV": ["1.89", "1.92 (unfinished)", "2.43 (unfinished)"], "moved_with_spin": false, "rise_in_the_cell's_pressure_from_start_to_top_GPa": 0.05}}], "run_times": ["a search for paths on the learned potential PET-MAD-S 1.6 (101 atoms): 7,142 s on 16 vCPUs (AMD EPYC).", "r²SCAN relaxations and elastic bands in our DFT code, for a guest in a void, 12 runs (101 atoms): 30 to 184 s each on one H100.", "searches for saddles and their ends with a learned potential, and not DFT, 6 runs (101 atoms): 73 to 124 s each on one shared H100.", "searches for lower electronic states, and single points in r²SCAN, PBEsol and RPBE, in our DFT code, 7 runs (100 to 101 atoms): 36 to 107 s each on one H100.", "r²SCAN relaxation of an element's crystal in our DFT code (1 atoms): 7 s on 8 vCPUs (AMD EPYC).", "PBEsol relaxation of an element's crystal in our DFT code (1 atoms): 7 s on 8 vCPUs (AMD EPYC).", "RPBE relaxation of an element's crystal in our DFT code (1 atoms): 7 s on 8 vCPUs (AMD EPYC).", "searches for lower electronic states, and single points in r²SCAN, PBEsol and RPBE, in our DFT code, 2 runs (100 atoms): 35 to 36 s each on one H200."]}